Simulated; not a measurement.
{"formula": "Nb3Ir5", "space_group": "Cmmm", "property": "Bader charges", "method": {"name": "r²SCAN, with Bader's analysis of the density", "program": "our DFT code", "known_error": "In our tests on over 100 crystals, our DFT code's and VASP's mean charges of an element differed by 0.01 e in the median, and by about 0.3 e at most, in perchlorates, where our DFT code's match a calculation with all the electrons."}, "notes": ["Sites are numbered by element in the order of the structure's list, and are given only where an element's atoms differ by 0.05 e or more.", "A Bader charge is not an oxidation state: in a salt it's usually smaller, and in an alloy it also counts how the atoms share the space.", "Our own script averages the atoms' charges, and gives any maximum of the density on a bond between two like atoms of a non-metal or metalloid to those atoms.", "Electrons between the atoms, as in an electride, count as an atom's unless the density has a maximum there.", "The values leave out spin–orbit coupling."], "caution": "The crystal's structure or ground state is in some doubt; see the notes after the results.", "structure": {"cell": {"a": 7.781, "b": 8.01, "c": 3.961}, "sites": [["Nb", "2a", 0, 0, 0], ["Nb", "4j", 0, 0.2676, 0.5], ["Ir", "2b", 0.5, 0, 0], ["Ir", "4e", 0.25, 0.25, 0], ["Ir", "4h", 0.2463, 0, 0.5]], "relaxed_in": "r²SCAN", "starting_structure": "a calculated one from the Alexandria database"}, "values": {"mean_charges_e": {"Nb": 1.41, "Ir": -0.85}, "charges_of_unlike_sites_e": {"Nb1": 1.28, "Nb2": 1.48, "Ir1": -0.56, "Ir2": -0.91, "Ir3": -0.93}, "mean_basin_volumes_Å3": {"Nb": 12.0, "Ir": 17.5}}, "ground_state": {"method": "r²SCAN", "program": "our DFT code", "energy_above_hull_meV_per_atom": 58, "magnetic_order": "antiferromagnetic", "kind_of_order_is_decided_in_this_method": false}, "notes_on_the_results": {"notes": ["The remaining notes are on the crystal's structure and ground state.", "The magnetic order is undecided, since the lowest states are too close to rank with confidence. DFT often gives a metal weak moments that the real one lacks, so this one's may not be real."]}, "run_times": {"this_property": ["Our DFT code, r²SCAN single point with Bader charges (16 atoms, 420 k-points, spin-polarised): 85 s on 16 vCPUs (AMD EPYC)."]}}